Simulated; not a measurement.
{"formula": "LiDyO2", "space_group": "Pnma", "property": "effective masses", "method": {"name": "r²SCAN without spin–orbit coupling or phonons, as the bare bands' conductivity masses, averaged over each edge's carriers at 300 K", "program": "Our DFT code and BoltzTraP2 26.3.1"}, "notes": ["A carrier's mass is the harmonic mean over directions.", "The distance to the next band is the least at one k-point, among the states within 0.1 eV of the edge.", "Real 4f levels, which are left out, can lie within the gap, and then take the place of a band edge.", "Coordinates of k are in the reciprocal axes of the conventional cell.", "The remaining notes are on the crystal's structure and ground state.", "Dy is calculated as trivalent, with its 4f electrons held in the core, so their moment and levels are left out. Its PAW file is pslibrary's, regenerated with an added f projector that was set by agreement with VASP.", "The gap in r²SCAN is usually too narrow, but the 4f levels that are left out, above all Pr's and Tb's, can really lie inside a wide gap, and make the real one narrower still."], "caution": "Some of these results are doubtful; see the notes after them.", "values": {"electron_mass_mₑ": 1.0, "electron_masses_by_direction_mₑ": {"along b": 0.55, "along c": 1.2, "along a": 3.2}, "electron_density_of_states_mass_mₑ": 1.3, "effective_density_of_conduction_states_at_300_K_per_cm3": 3.8e+19, "conduction_bottom_at": "Γ", "distance_to_the_next_conduction_band_eV": 0.0, "hole_mass_mₑ": 3.9, "hole_masses_by_direction_mₑ": {"along b": 3.3, "along a": 3.5, "along c": 5.7}, "hole_density_of_states_mass_mₑ": 8.2, "effective_density_of_valence_states_at_300_K_per_cm3": 5.9e+20, "valence_top_at": "near k = (0, 0, 0.13)", "distance_to_the_next_valence_band_eV": 0.0}, "structure": {"cell": {"a": 11.147, "b": 3.366, "c": 5.266}, "sites": [["Li", "4c", 0.0665, 0.25, 0.0962], ["Dy", "4c", 0.3597, 0.25, 0.0457], ["O", "4c", 0.0266, 0.25, 0.7421], ["O", "4c", 0.2049, 0.25, 0.3056]], "relaxed_in": "r²SCAN", "starting_structure": "a calculated one from the Materials Project"}, "ground_state": {"method": "r²SCAN", "program": "our DFT code", "energy_above_hull_meV_per_atom": 0, "magnetic_order_without_4f_moments": "none"}, "notes_on_the_results": {"notes": ["The remaining notes are on the crystal's structure and ground state.", "Learned potentials relaxed some other structures of this formula and put them higher, and DFT didn't calculate them, so one may still be lower."], "on_the_method": {"known_error": "We have no test on bands as narrow as its holes', whose masses depend strongly on the functional, and whose real carriers often hop as small polarons."}}, "run_times": {"this_property": ["Our DFT code, r²SCAN single point with band energies, 2 runs (16 atoms, 48 k-points): 7 s (bands at 1 k-point) and 34 s (bands at 60 k-points) on 4 vCPUs.", "Our DFT code, r²SCAN single point with band energies, 5 runs (16 atoms, 48 k-points): from 7 s (bands at 82 k-points) to 15 s (bands at 320 k-points) on 16 vCPUs (AMD EPYC), summing to 54 s.", "BoltzTraP2, band interpolation and Boltzmann transport (16 atoms, 10 bands, 636 irreducible k-points): 25 s on 4 vCPUs (Intel Xeon).", "Together these used 19 vCPU-minutes."]}}